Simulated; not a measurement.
{"formula": "BaMoO4", "space_group": "I4_1/a", "property": "point defect", "of": {"defect": "La on Ba's site"}, "method": {"name": "r²SCAN supercell at one k-point, searched from several starting structures in PBEsol, relaxed in VASP, given its energies by single points in our DFT code, corrected for its size, and set against HSE06's band edges", "program": "VASP 6.6.1 for the supercells' structures, with our DFT code for their energies, our DFT code for the band edges and the permittivity, and pydefect 0.10.1 for the correction", "known_error": "Twenty donors' levels were 0.15 eV from measured ones on average, but the seven deeper than 0.1 eV were 0.4 off and the worst 1.4; formation energies were 0.5 eV off for Schottky and Frenkel pairs, nearly all in halides, and a like calculation of neutral oxygen vacancies was 0.8 eV off. All those tests but the oxygen vacancies' had VASP's energies for the supercells, and not our DFT code's. The cells weren't relaxed again in our DFT code, which would usually change the energies only slightly. A capture's relaxation and emission peak are more sensitive to that."}, "notes": ["Charges from +1 to −1 were calculated, in a supercell of 60 atoms whose images lie 10.9 Å apart. There, at one mean-value k-point, away from Γ, VASP relaxed eight defect structures with PBEsol, and then, with r²SCAN, the best at each charge that the defect held. A relaxation stops, often at its first step in the second functional, once it is predicted to gain under 4 meV more in the first or 8 meV in the second, and that gain is counted. One that runs out of steps may have up to 50 meV left. The size correction (after Kumagai and Oba) uses a static permittivity of 8.0 to 10.2 by axis.", "Where La has a partly filled d or f shell, its levels are less sure, since r²SCAN misplaces such a shell.", "Only the nearest neighbours are listed, so longer bonds may be left out. In such a compound of Mo, HSE06's gap may be too wide as well as too narrow, and the levels' depths err with it. The edges' error also passes into the formation energies of charged states, and of those with a shallow or localised carrier.", "The remaining notes are on the crystal's structure and ground state.", "In a wide-gap oxide of Ti, V, Nb, Ta, Mo or W, the gap in r²SCAN is typically 0 to 15% below the measured edge of absorption, by our tests."], "caution": "The crystal's structure or ground state is in some doubt; see the notes after the results.", "structure": {"origin_choice": 2, "cell": {"a": 5.616, "c": 12.758}, "sites": [["Ba", "4a", 0, 0.25, 0.125], ["Mo", "4b", 0, 0.25, 0.625], ["O", "16f", 0.1208, 0.0177, 0.7025]], "relaxed_in": "r²SCAN", "starting_structure": "a measured one from the Crystallography Open Database"}, "values": {"host_band_gap_eV": 5.58, "stable_charges": [1, 0], "further_charges_may_be_stable": true, "transition_levels": [{"charges": "+1/0", "above_valence_band_eV": 4.21, "below_conduction_band_eV": 1.37, "kind": "electron localised at the defect"}], "formation_energy_with_fermi_level_at_valence_band_top_eV": {"+1": -3.88, "0": 0.33}, "formation_energy_with_fermi_level_in_mid_gap_eV": -1.09, "growth_for_these_energies": {"favours_the_defect": "most", "chemical_potentials_from_elements_at_0_K_eV": {"La": -5.78, "Ba": -4.88}, "in_equilibrium_with": ["solid MoO₂ from the Materials Project", "solid La₂MoO₆ from the Materials Project"]}, "unpaired_electrons": {"+1": 0, "0": 1}, "capture_of_a_carrier": {"charge_before": 0, "captures": "hole", "zero_phonon_line_eV": 4.22, "relaxation_energy_eV": 1.07, "mean_phonon_energy_meV": 77, "huang_rhys_factor": 13.9, "classical_barrier_to_nonradiative_capture_eV": 2.3, "emission_peak_if_radiative_eV": 3.14, "emission_width_at_300_K_eV": 0.71}}, "ground_state": {"method": "r²SCAN", "program": "our DFT code", "energy_above_hull_meV_per_atom": 0, "magnetic_order": "none"}, "notes_on_the_results": {"notes": ["Aligned by the mean electrostatic potential, HSE06's valence-band top lies 0.71 eV below r²SCAN's, and its conduction-band bottom 0.38 eV above r²SCAN's, whose gap is 4.49 eV with the supercell's settings. Unless it is said below, a deep level stays put while those edges move, so its depth changes by that edge's shift.", "The formation energies and levels are from single points in our DFT code with r²SCAN, at the same k-point, on the structures that VASP relaxed: the perfect cell's and the defect's at charges of +1, 0 and −1, and also as the trapped electron distorts it. The elements' energies are our DFT code's too, as the chemical potentials are. The structures, the spins, the orbitals that decide which states count and the relaxation that follows a capture are VASP's. So are r²SCAN's own gap and band edges above, and the energy by which the perfect crystal traps a carrier, which therefore compares only roughly with the energies here.", "At the level (+1/0) the electron is localised on a single Mo (one with 4 O neighbours). Its energy is taken from the orbital that it fills, in the distorted cell with that orbital empty, since r²SCAN would spread it out, and moves with the conduction-band bottom from r²SCAN to HSE06. It isn't known whether the defect can turn negative, since no starting structure put a second electron into the first one's distortion.", "At a charge of +1, it has 8 O at 2.54 to 2.58 Å, where Ba had 8 O at 2.75 to 2.79 Å. At a charge of 0 the defect has the localised electron. 69% of its orbital is on one Mo, with 22% in all on three O nearby. The Mo's 4 bonds to O, of 1.76 to 1.80 Å, lengthen by between 0.05 and 0.09 Å.", "At a charge of 0 the defect can capture a hole from the valence-band top, which frees 4.22 eV. The atoms then move, by 2.9 amu^½ Å in mass-weighted distance, and give 1.07 eV to phonons, so the emission peaks at 3.14 eV. Of that relaxation, 0.32 eV is the correction for the cell's size, mostly for the ions' polarisation beyond it. The motion and its forces are only those within the cell. By the forces that set off that motion, the phonons' mean energy is 77 meV, and so the Huang–Rhys factor is 14. That makes the band 0.68 eV wide at half its height in the cold, and 0.71 eV at 300 K. The two states' parabolas cross 2.3 eV up, which is the classical barrier to capture without light. Any error in HSE06's gap passes into these energies. Stiff modes rule the phonons' mean energy, so the Huang–Rhys factor is a lower bound. The hole is taken from its band's edge, though by this method it first traps itself in this crystal, by 0.67 eV, which would lower the zero-phonon line by as much. In our tests in GaN, this method's emission peaks were 0.15 to 0.9 eV too low.", "By this method an electron also traps itself in the perfect crystal, by 0.88 eV, so no more than the rest of its depth binds it to the defect.", "O₂ is taken as no richer than at 1000 K and 1 bar, and all else is at 0 K. With the Fermi level less than 3.88 eV above the valence-band top its energy is below zero, so it would form until it had pushed the Fermi level back.", "The remaining notes are on the crystal's structure and ground state.", "Learned potentials relaxed some other structures of this formula and put them higher, and DFT didn't calculate them, so one may still be lower."]}, "run_times": {"this_property": ["Our DFT code, r²SCAN single point, 6 runs: from 4 s (12 atoms, 4×4×4 k-mesh) to 72 s (60 atoms, 1 k-point, spin-polarised) on 4 vCPUs, summing to 3.5 min.", "Our DFT code, HSE06 single point with band energies (12 atoms, 32 k-points, bands at 1 k-point): 16 s on 16 vCPUs (AMD EPYC).", "Our DFT code, r²SCAN single point with band energies, 2 runs (12 atoms, 5×5×5 k-mesh): 7 s (bands at 4 k-points) and 16 s (bands at 15 k-points) on 4 vCPUs (Intel Xeon).", "Our DFT code, r²SCAN DFPT Γ-point phonons, permittivity and Born charges with their ground state (12 atoms, 4×4×4 k-mesh, 4×4×4 k-mesh for the density and further k-points of its own for the field's response): 12 s on 16 vCPUs (AMD EPYC).", "pydefect, finite-size charge corrections, 17 runs: 2 to 3 s each on 4 vCPUs (AMD EPYC), summing to 44 s.", "Its runs, timed or not, include those on the perfect crystal, and any on an element, but not those behind its hull of competing phases."]}}